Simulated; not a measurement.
{"material": "amorphous SiO₂/largely crystalline HfO₂ with an oxide layer of 75% Ge and 25% Pa", "family": "dipole layers between amorphous silica and largely crystalline hafnia", "design": {"dopant": "Pa", "codopant": "Ge", "share": 75}, "added_cations_1e14_per_cm2": {"Ge": 5.44, "Pa": 1.81}, "method": "Learned potentials made this structure. NEP89 quenched the two films, and PET-MAD relaxed them, and then, with every mass set to 25 u, melted the middle of the stack at 5000 K, held it at 3200 K for 4.5 ps, cooled it to 1400 K in 9 ps and then to 100 K, and relaxed it. r²SCAN at 500 eV (PAW, Γ point, dipole correction) then relaxed it for up to 12 steps, towards 0.12 eV/Å. Atoms tagged 0 stayed where the potentials put them, and those tagged 2 moved as one body. The undoped stacks' and crystalline oxides' values were calculated beforehand in the DFT code, with the same PAW files. A threshold shift is the vacuum step of a blank, which is the same stack with a layer of HfO₂, less this stack's.", "check_against_measurements": "This method missed its check: for six elements, differences between mean shifts were 0.32 V off, where 0.25 was allowed and predicting no change gives 0.44. That supports a large change's direction, and not its size. The other quantities are unchecked. No measured shift was compared for Ge. No measured shift was compared for Pa.", "limits": "There is no silicon channel, gate metal or fixed charge, and the layer was put at the interface by hand. The potentials have no explicit long-range electrostatics. PET-MAD's energies favour large dipoles more than r²SCAN's do, so it probably exaggerates differences between layers. The slab's free faces can set its gap. The melt's height is fixed by an assumed volume for each oxide, which the added thickness mostly repeats.", "note": "This is one small glass. Its step scatters from glass to glass by 0.6 to 1.2 V, depending on the layer, so only the mean of many is a prediction. A state's shares are as the DFT code divides it among the atoms, and another division would give other shares.", "zero_of_the_shifts": "The blank only adds HfO₂ to HfO₂, which should shift nothing, yet its vacuum step lies 0.26 ± 0.05 V from that of the stack with no layer, for an unknown cause. So the zero of these shifts is unsure by about that much, and those from the blank were mostly more negative than the measured ones. This layer's mean shift is negative from the blank and positive from the stack with no layer, so the calculation doesn't show which way it moves a threshold.", "threshold_shift_of_all_cells_V": {"mean": -0.126, "standard_error": 0.066, "cells": 125, "mean_from_the_stack_with_no_layer": 0.135}, "r2SCAN": {"vacuum_step_hafnia_less_silica_eV": -1.468, "slab_gap_eV": 2.6, "highest_filled_state_shares": {"O": 0.96, "Si": 0.0, "Hf": 0.04, "Ge": 0.0, "Pa": 0.0}, "lowest_empty_state_shares": {"O": 0.09, "Si": 0.0, "Hf": 0.0, "Ge": 0.0, "Pa": 0.9}, "threshold_shift_V": 0.461, "largest_force_left_eV_per_angstrom": 0.106, "dopants": {"Ge": {"effective_coordination_number": 4.34, "oxygen_bond_angstrom": 1.791, "share_of_its_oxygens_on_Si": 0.18, "share_of_its_oxygens_on_Hf": 0.77}, "Pa": {"effective_coordination_number": 5.61, "oxygen_bond_angstrom": 2.212, "share_of_its_oxygens_on_Si": 0.31, "share_of_its_oxygens_on_Hf": 0.69}}, "Si_O_Si_bridges": 41, "oxygens_on_one_Si": 14, "O_O_bonds": 0}, "structure_from_the_learned_potentials": {"cell_angstrom": [10.5, 10.5, 29.0], "elements": "O Si O Si O O O O O O Si O Si O O O O Si O Si O O O Si O O Si O O O O Si Si Si O O Si O Si O O O O O O O Si Si Si O Si O Si Si O Si O O O O Si O Si Si O O O O O O Si O O Hf O O Hf Hf Hf Hf O Hf O O Hf O Hf Hf Hf Hf O Hf O O O Hf O O Hf Hf O O O O O O O O O O O Hf Hf O O O O O Hf O Hf Hf O Hf Hf O O O Hf O O O O O O O Hf O O O O O O O Ge O O Ge O O O Pa O O O Ge Pa O O O Ge Ge O O O O O Ge O", "tags": "0111001110100100101001000110011000001110001100011101000001111011111110112112122221121222211112211221122221221212112122212112111222211211111212111111111111111111111111111", "positions_angstrom": [[3.092, 1.121, 7.415], [0.982, 8.34, 9.114], [5.449, 5.772, 9.501], [5.78, 9.045, 10.693], [2.183, 6.984, 5.624], [3.866, 6.94, 7.664], [1.735, 1.873, 9.696], [9.877, 8.268, 9.488], [10.413, 1.405, 11.752], [9.058, 6.115, 8.333], [3.13, 7.45, 10.868], [5.565, 9.463, 7.256], [1.804, 0.98, 8.38], [10.229, 5.955, 10.734], [3.583, 2.873, 5.601], [0.832, 9.074, 6.262], [9.841, 2.944, 9.752], [8.568, 6.41, 6.822], [1.67, 9.802, 8.801], [7.041, 9.083, 7.818], [3.903, 4.361, 7.898], [5.307, 3.135, 17.686], [1.005, 6.893, 7.935], [4.42, 4.039, 6.384], [9.868, 6.897, 5.933], [7.767, 6.734, 10.463], [2.665, 1.62, 14.44], [9.535, 0.22, 5.254], [8.294, 2.97, 7.883], [1.065, 3.742, 11.434], [4.276, 8.495, 10.35], [8.001, 0.454, 5.787], [0.483, 0.132, 5.989], [3.167, 1.306, 5.81], [6.786, 10.088, 5.049], [8.024, 4.979, 6.2], [6.64, 1.459, 11.425], [5.475, 3.519, 14.084], [4.548, 3.088, 12.781], [7.524, 7.674, 7.064], [7.779, 2.079, 5.608], [0.487, 0.898, 7.436], [6.79, 8.973, 9.412], [7.508, 4.229, 9.996], [7.997, 10.326, 7.316], [5.934, 3.531, 6.59], [3.774, 6.914, 6.02], [8.269, 2.946, 9.462], [0.543, 2.426, 10.659], [3.006, 6.038, 10.018], [7.532, 3.424, 6.532], [0.996, 5.665, 13.086], [3.947, 5.738, 8.771], [5.308, 9.598, 5.659], [4.627, 8.132, 5.308], [0.841, 7.464, 6.411], [4.285, 0.281, 5.242], [5.286, 7.793, 14.512], [8.498, 3.733, 14.934], [1.679, 8.04, 10.544], [6.532, 8.074, 13.499], [4.343, 5.45, 5.556], [9.221, 6.783, 9.776], [6.686, 5.504, 10.525], [7.678, 1.665, 12.706], [9.26, 4.276, 12.597], [5.851, 0.062, 11.252], [7.529, 1.651, 10.088], [6.181, 8.11, 11.939], [1.712, 0.873, 5.177], [0.094, 4.96, 11.932], [5.094, 7.758, 19.633], [3.81, 3.106, 21.944], [4.62, 3.985, 16.001], [3.605, 4.345, 12.388], [9.01, 8.352, 23.899], [6.709, 1.634, 18.146], [10.307, 3.101, 23.527], [2.396, 8.354, 22.426], [5.059, 3.102, 23.529], [6.531, 10.102, 22.137], [9.465, 4.309, 16.713], [3.135, 0.095, 18.132], [9.059, 6.601, 21.941], [1.482, 1.173, 18.877], [9.01, 1.354, 23.899], [10.307, 6.601, 23.527], [10.308, 10.101, 23.528], [7.644, 1.352, 22.423], [2.612, 9.457, 16.459], [2.736, 8.44, 20.267], [5.524, 7.191, 16.363], [3.268, 2.608, 15.563], [9.059, 10.1, 21.942], [3.761, 8.354, 23.902], [7.204, 4.976, 13.842], [2.774, 1.4, 20.347], [3.761, 4.858, 23.903], [2.395, 4.855, 22.427], [6.69, 6.523, 19.851], [6.43, 0.876, 16.238], [0.951, 4.852, 23.949], [3.761, 1.355, 23.902], [9.011, 4.853, 23.9], [1.282, 6.604, 22.138], [10.246, 2.435, 16.387], [9.061, 3.102, 21.941], [6.204, 8.351, 23.947], [8.596, 0.526, 17.78], [6.532, 3.101, 22.138], [9.388, 8.516, 18.246], [5.058, 10.101, 23.528], [4.101, 3.265, 19.693], [7.701, 8.243, 20.346], [6.203, 1.351, 23.95], [10.004, 4.905, 18.714], [1.282, 3.102, 22.14], [1.282, 10.104, 22.139], [7.645, 4.852, 22.424], [4.99, 5.158, 19.811], [2.394, 1.353, 22.428], [3.41, 6.597, 19.794], [1.95, 6.202, 18.387], [7.644, 8.352, 22.424], [8.739, 9.948, 19.613], [2.404, 4.758, 20.307], [5.271, 1.63, 19.71], [3.81, 10.103, 21.944], [5.058, 6.601, 23.527], [6.531, 6.601, 22.137], [3.81, 6.605, 21.943], [1.056, 4.722, 16.659], [8.108, 3.234, 17.961], [0.953, 8.352, 23.951], [1.088, 1.994, 14.117], [3.09, 5.418, 14.906], [8.983, 3.332, 19.806], [7.992, 1.486, 20.107], [7.328, 8.564, 16.279], [0.953, 1.351, 23.951], [2.614, 3.226, 18.313], [6.203, 4.851, 23.949], [7.718, 4.838, 20.333], [6.434, 10.129, 18.864], [2.745, 5.619, 13.196], [3.57, 1.833, 13.11], [0.88, 0.063, 17.037], [7.335, 10.159, 15.436], [1.823, 7.683, 16.03], [4.033, 5.796, 17.053], [7.626, 6.912, 13.784], [9.558, 2.188, 13.557], [9.049, 0.24, 15.117], [7.035, 6.692, 17.891], [6.164, 5.355, 15.577], [2.249, 6.068, 16.506], [4.514, 9.937, 19.681], [9.161, 6.255, 16.251], [6.331, 5.204, 12.07], [5.503, 2.603, 11.573], [9.858, 0.781, 16.617], [8.51, 7.516, 17.203], [4.306, 8.576, 17.089], [2.799, 0.063, 14.884], [3.302, 7.097, 12.44], [0.415, 2.828, 19.397], [7.007, 9.616, 13.832], [1.286, 4.455, 18.727], [0.105, 0.077, 19.668]]}, "structure_after_r2SCAN": {"cell_angstrom": [10.5, 10.5, 29.0], "elements": "O Si O Si O O O O O O Si O Si O O O O Si O Si O O O Si O O Si O O O O Si Si Si O O Si O Si O O O O O O O Si Si Si O Si O Si Si O Si O O O O Si O Si Si O O O O O O Si O O Hf O O Hf Hf Hf Hf O Hf O O Hf O Hf Hf Hf Hf O Hf O O O Hf O O Hf Hf O O O O O O O O O O O Hf Hf O O O O O Hf O Hf Hf O Hf Hf O O O Hf O O O O O O O Hf O O O O O O O Ge O O Ge O O O Pa O O O Ge Pa O O O Ge Ge O O O O O Ge O", "tags": "0111001110100100101001000110011000001110001100011101000001111011111110112112122221121222211112211221122221221212112122212112111222211211111212111111111111111111111111111", "positions_angstrom": [[3.092, 1.121, 7.415], [0.998, 8.334, 9.112], [5.454, 5.766, 9.514], [5.817, 9.045, 10.713], [2.183, 6.984, 5.624], [3.866, 6.94, 7.664], [1.753, 1.885, 9.688], [9.893, 8.268, 9.494], [10.454, 1.467, 11.756], [9.058, 6.115, 8.333], [3.157, 7.463, 10.872], [5.565, 9.463, 7.256], [1.804, 0.98, 8.38], [10.24, 5.963, 10.736], [3.583, 2.873, 5.601], [0.832, 9.074, 6.262], [9.865, 2.976, 9.739], [8.568, 6.41, 6.822], [1.672, 9.804, 8.802], [7.041, 9.083, 7.818], [3.903, 4.361, 7.898], [5.427, 3.109, 17.68], [1.005, 6.893, 7.935], [4.42, 4.039, 6.384], [9.868, 6.897, 5.933], [7.778, 6.732, 10.459], [2.745, 1.589, 14.447], [9.535, 0.22, 5.254], [8.294, 2.97, 7.883], [1.108, 3.771, 11.413], [4.31, 8.503, 10.37], [8.001, 0.454, 5.787], [0.483, 0.132, 5.989], [3.167, 1.306, 5.81], [6.786, 10.088, 5.049], [8.024, 4.979, 6.2], [6.704, 1.453, 11.446], [5.534, 3.51, 14.082], [4.602, 3.09, 12.78], [7.524, 7.674, 7.064], [7.779, 2.079, 5.608], [0.487, 0.898, 7.436], [6.806, 8.973, 9.415], [7.52, 4.22, 10.01], [7.997, 10.326, 7.316], [5.934, 3.531, 6.59], [3.774, 6.914, 6.02], [8.288, 2.95, 9.462], [0.573, 2.465, 10.637], [3.019, 6.047, 10.026], [7.532, 3.424, 6.532], [1.057, 5.674, 13.074], [3.947, 5.738, 8.771], [5.308, 9.598, 5.659], [4.627, 8.132, 5.308], [0.841, 7.464, 6.411], [4.285, 0.281, 5.242], [5.387, 7.807, 14.561], [8.621, 3.685, 14.947], [1.703, 8.047, 10.545], [6.61, 8.067, 13.511], [4.343, 5.45, 5.556], [9.23, 6.786, 9.773], [6.699, 5.501, 10.53], [7.754, 1.66, 12.723], [9.328, 4.267, 12.618], [5.912, 0.056, 11.288], [7.581, 1.644, 10.099], [6.216, 8.108, 11.961], [1.712, 0.873, 5.177], [0.137, 4.979, 11.929], [5.26, 7.743, 19.665], [3.993, 3.083, 21.942], [4.698, 3.968, 16.006], [3.664, 4.349, 12.383], [9.194, 8.329, 23.897], [6.845, 1.611, 18.14], [10.49, 3.078, 23.525], [2.579, 8.33, 22.424], [5.242, 3.078, 23.526], [6.714, 10.078, 22.135], [9.589, 4.275, 16.732], [3.29, 0.103, 18.12], [9.243, 6.577, 21.939], [1.633, 1.196, 18.845], [9.193, 1.331, 23.897], [10.49, 6.578, 23.525], [10.492, 10.077, 23.526], [7.828, 1.328, 22.421], [2.748, 9.445, 16.468], [2.914, 8.428, 20.251], [5.648, 7.172, 16.394], [3.343, 2.591, 15.56], [9.242, 10.077, 21.94], [3.945, 8.331, 23.9], [7.286, 4.947, 13.843], [2.92, 1.356, 20.33], [3.944, 4.835, 23.901], [2.578, 4.831, 22.425], [6.851, 6.508, 19.862], [6.565, 0.868, 16.227], [1.135, 4.828, 23.947], [3.944, 1.332, 23.899], [9.194, 4.83, 23.898], [1.465, 6.58, 22.136], [10.421, 2.417, 16.488], [9.244, 3.079, 21.938], [6.387, 8.328, 23.945], [8.719, 0.488, 17.776], [6.716, 3.078, 22.136], [9.541, 8.493, 18.236], [5.242, 10.078, 23.526], [4.257, 3.244, 19.674], [7.868, 8.224, 20.343], [6.386, 1.328, 23.948], [10.134, 4.882, 18.728], [1.465, 3.079, 22.138], [1.465, 10.08, 22.137], [7.829, 4.828, 22.421], [5.142, 5.133, 19.802], [2.577, 1.33, 22.425], [3.578, 6.576, 19.779], [2.077, 6.189, 18.4], [7.828, 8.329, 22.422], [8.911, 9.926, 19.617], [2.567, 4.743, 20.306], [5.412, 1.604, 19.709], [3.993, 10.08, 21.941], [5.241, 6.578, 23.525], [6.714, 6.578, 22.134], [3.994, 6.581, 21.941], [1.177, 4.712, 16.664], [8.235, 3.2, 17.978], [1.136, 8.329, 23.949], [1.145, 1.891, 14.148], [3.164, 5.414, 14.899], [9.137, 3.3, 19.82], [8.146, 1.452, 20.111], [7.478, 8.554, 16.27], [1.136, 1.328, 23.949], [2.754, 3.228, 18.302], [6.386, 4.827, 23.947], [7.887, 4.82, 20.33], [6.537, 10.101, 18.846], [2.807, 5.623, 13.194], [3.617, 1.84, 13.101], [1.014, 0.02, 17.031], [7.476, 10.146, 15.427], [1.937, 7.684, 16.045], [4.138, 5.771, 17.056], [7.687, 6.881, 13.78], [9.641, 2.184, 13.558], [9.172, 0.275, 15.12], [7.178, 6.695, 17.898], [6.256, 5.33, 15.586], [2.352, 6.065, 16.51], [4.639, 9.915, 19.667], [9.273, 6.223, 16.244], [6.379, 5.203, 12.088], [5.561, 2.595, 11.58], [9.996, 0.762, 16.635], [8.652, 7.502, 17.192], [4.406, 8.519, 17.172], [2.938, 0.035, 14.883], [3.344, 7.108, 12.443], [0.58, 2.837, 19.454], [7.135, 9.596, 13.829], [1.426, 4.455, 18.74], [0.252, 0.106, 19.643]]}, "run_times": ["melt and quench of 2 cells with the learned potential PET-MAD, 64 runs (169 atoms): 3,075 to 6,263 s each on 4 vCPUs (AMD EPYC, Intel Xeon).", "r²SCAN relaxation, 128 runs (169 atoms): 196 to 2,552 s each on 16 vCPUs (AMD EPYC, Intel Xeon).", "HSE06 single point, 4 runs (169 atoms): 433 to 587 s each on 16 vCPUs (AMD EPYC)."]}